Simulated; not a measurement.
{"formula": "C12H18BrNO3", "space_group": "P2_1", "property": "band gap", "method": {"name": "HSE06, without phonons or spin–orbit coupling, but for the values that name the coupling", "program": "dft", "known_error": "In our tests on crystals of molecules or rare-gas atoms, HSE06's gap was 2 to 4.6 eV narrower than our G₀W₀'s and 3.8 narrower than one measured band gap, though 0.3 above one edge of absorption."}, "notes": ["HSE06's band edges were sought on its k-mesh, at points where the ground state's bands lie at or near their edges, and where its own levels pointed to a narrower gap. So a place that symmetry doesn't fix is usually taken from those bands, and is only rough.", "Coordinates of k are in the reciprocal axes of the conventional cell."], "values": {"band_gap_eV": 4.43, "gap_type": "indirect", "valence_top_at": "Γ", "conduction_bottom_at": "zone-boundary point k = (0, 0.5, 0)", "least_direct_gap_eV": 4.65, "least_direct_gap_at": "near k = (0.13, 0.42, −0.08)", "band_gap_with_spin_orbit_eV": 4.41}, "structure": {"cell": {"a": 9.829, "b": 6.13, "c": 10.593, "beta": 93.26}, "sites": [["C", "2a", 0.0105, 0, 0.1231], ["C", "2a", 0.1411, 0.3247, 0.2153], ["C", "2a", 0.1407, 0.129, 0.1327], ["C", "2a", 0.1783, 0.8704, 0.4975], ["C", "2a", 0.1846, 0.6324, 0.4565], ["C", "2a", 0.2396, 0.487, 0.5649], ["C", "2a", 0.2438, 0.1009, 0.0566], ["C", "2a", 0.2396, 0.9481, 0.9491], ["C", "2a", 0.2666, 0.6138, 0.3377], ["C", "2a", 0.2823, 0.0503, 0.8282], ["C", "2a", 0.3755, 0.274, 0.3164], ["C", "2a", 0.4206, 0.634, 0.3611], ["H", "2a", 0.0399, 0.5089, 0.9714], ["H", "2a", 0.0608, 0.5615, 0.8103], ["H", "2a", 0.0298, 0.8275, 0.1439], ["H", "2a", 0.0812, 0.5797, 0.4281], ["H", "2a", 0.118, 0.8865, 0.5805], ["H", "2a", 0.1317, 0.9724, 0.422], ["H", "2a", 0.1429, 0.864, 0.9353], ["H", "2a", 0.1723, 0.4973, 0.6432], ["H", "2a", 0.2033, 0.1661, 0.7955], ["H", "2a", 0.2435, 0.3154, 0.5372], ["H", "2a", 0.2293, 0.7323, 0.2673], ["H", "2a", 0.2801, 0.9345, 0.5221], ["H", "2a", 0.2931, 0.9284, 0.7547], ["H", "2a", 0.3339, 0.2033, 0.067], ["H", "2a", 0.3414, 0.5365, 0.6012], ["H", "2a", 0.378, 0.1388, 0.8442], ["H", "2a", 0.4518, 0.716, 0.4489], ["H", "2a", 0.4678, 0.7116, 0.2824], ["O", "2a", 0.0376, 0.436, 0.2184], ["O", "2a", 0.3943, 0.0809, 0.3072], ["O", "2a", 0.4687, 0.4101, 0.3702], ["N", "2a", 0.2588, 0.3943, 0.2811], ["Br", "2a", 0.3695, 0.6999, 0.9947]], "relaxed_in": "r²SCAN+rVV10", "starting_structure": "a measured one from the Crystallography Open Database"}, "ground_state": {"method": "r²SCAN+rVV10", "program": "dft", "energy_above_hull_meV_per_atom": 182, "band_gap_eV": 3.52, "magnetic_order": "none"}, "notes_on_the_results": {"notes": ["The gap with spin–orbit coupling is HSE06's, less the 0.02 eV that the coupling takes from the gap in r²SCAN on this structure.", "The remaining notes are on the crystal's structure and ground state.", "Its volume ends 6% smaller than in the measured structure from which it began. The calculation leaves out thermal and zero-point expansion."]}, "run_times": {"this_property": ["HSE06 single point with band energies (70 atoms, 12 k-points, bands at 8 k-points): 51 s on 16 vCPUs (AMD EPYC).", "r²SCAN single point, 2 runs (70 atoms): 6 s (18 k-points) and 18 s (60 k-points) on 16 vCPUs (AMD EPYC).", "r²SCAN single point with band energies, 3 runs (70 atoms, 18 k-points): from 17 s (bands at 15 k-points) to 36 s (bands at 67 k-points) on 16 vCPUs (AMD EPYC), summing to 73 s.", "r²SCAN+SOC single point with band energies (70 atoms, 18 k-points, with a search for the band edges over many further k-points): 2.1 min on 16 vCPUs (AMD EPYC).", "Together these used 73 vCPU-minutes.", "Of these, the runs added for a study of the band edges with spin–orbit coupling (methods run: r²SCAN, r²SCAN+SOC) used 59 vCPU-minutes.", "A calculation may also rest on runs that weren't added for it."]}}